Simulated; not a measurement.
{"formula": "MgSiO3", "space_group": "Pnma", "property": "Seebeck coefficient against doping and temperature", "of": {"carriers": "electrons"}, "method": {"name": "Boltzmann equation at a constant relaxation time, on r²SCAN's bands with spin–orbit coupling", "program": "The DFT code and BoltzTraP2 26.3.1", "known_error": "In our only tests with gaps over 1 eV in r²SCAN, on three oxides and TiCoSb, whose gaps reach 2.2 eV, it fell short of all 14 measured coefficients, typically by a third."}, "notes": ["BoltzTraP2 interpolated the bands from 260 k-points that symmetry leaves distinct, and misses further points near the edges by about 3 meV.", "Each mass is that of one parabolic band with as many electrons and the same conductivity or Seebeck coefficient.", "The values without an axis are for grains of all orientations side by side.", "While one sign of carrier conducts, the coefficient depends on how the relaxation time changes with energy, and not on its length. The second set of values has scattering in proportion to the density of states, which in doped crystals missed measurements by more, nearly always falling short, and sometimes had the wrong sign.", "The highest power factor is sought among the dopings of 10¹⁷ to 10²¹ per cm³ that give the coefficient the carriers' own sign, and leave the Fermi level within 0.5 eV of the gap.", "Doping only moves the Fermi level in the static crystal's bands, which is crude at 10²¹ per cm³. Phonon drag and polarons are left out, and whether the crystal can be so doped or so heated isn't calculated.", "The remaining notes are on the crystal's structure and ground state.", "The measured crystal that matches it was made under high pressure, and may be only metastable at normal pressure.", "A real form can lie above another if it is made at high pressure or temperature. DFT can also misrank two forms, as r²SCAN puts rutile above anatase, and hcp Co above bcc.", "The gap in r²SCAN is typically 20 to 30% too narrow, by our tests."], "caution": "Some of these results are doubtful; see the notes after them.", "structure": {"cell": {"a": 4.933, "b": 6.899, "c": 4.774}, "sites": [["Mg", "4c", 0.0576, 0.25, 0.4849], ["Si", "4a", 0, 0, 0], ["O", "4c", 0.466, 0.25, 0.6034], ["O", "8d", 0.2015, 0.5534, 0.6965]], "relaxed_in": "r²SCAN", "starting_structure": "a measured one from the Crystallography Open Database"}, "values": {"net_doping_per_cm3": [1e+18, 1e+19, 1e+20, 1e+21], "seebeck_coefficient_microvolt_per_K": {"300 K": [-390, -200, -62, null], "600 K": [-480, -285, -115, null], "900 K": [-534, -338, -156, null]}, "seebeck_coefficient_with_scattering_by_density_of_states_microvolt_per_K": {"300 K": [-340, -157, -38, null], "600 K": [-430, -237, -78, null], "900 K": [-482, -286, -111, null]}, "seebeck_coefficient_by_axis_microvolt_per_K": {"a": {"300 K": [-390, -200, -62, null], "600 K": [-480, -285, -116, null], "900 K": [-535, -338, -157, null]}, "b": {"300 K": [-389, -200, -62, null], "600 K": [-480, -285, -115, null], "900 K": [-534, -337, -156, null]}, "c": {"300 K": [-389, -200, -62, null], "600 K": [-480, -285, -115, null], "900 K": [-534, -337, -156, null]}}, "conductivity_over_relaxation_time_1e18_per_ohm_m_s": {"300 K": [0.062, 0.61, 5.8, null], "600 K": [0.06, 0.59, 5.7, null], "900 K": [0.058, 0.57, 5.5, null]}, "conductivity_over_relaxation_time_by_axis_1e18_per_ohm_m_s": {"a": {"300 K": [0.063, 0.62, 5.9, null], "600 K": [0.06, 0.6, 5.8, null], "900 K": [0.058, 0.58, 5.6, null]}, "b": {"300 K": [0.062, 0.62, 5.8, null], "600 K": [0.06, 0.6, 5.7, null], "900 K": [0.058, 0.58, 5.6, null]}, "c": {"300 K": [0.06, 0.6, 5.6, null], "600 K": [0.058, 0.58, 5.5, null], "900 K": [0.056, 0.56, 5.4, null]}}, "fermi_level_above_the_conduction_band_bottom_eV": {"300 K": [-0.05, 0.02, 0.17, null], "600 K": [-0.16, -0.03, 0.15, null], "900 K": [-0.29, -0.1, 0.13, null]}, "conductivity_mass_in_electron_masses": {"300 K": [0.46, 0.46, 0.49, null], "600 K": [0.47, 0.47, 0.5, null], "900 K": [0.49, 0.49, 0.51, null]}, "seebeck_mass_in_electron_masses": {"300 K": [0.44, 0.45, 0.46, null], "600 K": [0.45, 0.45, 0.46, null], "900 K": [0.46, 0.46, 0.46, null]}, "highest_power_factor_over_relaxation_time_1e10_W_per_m_K2_s": {"300 K": 2.7, "600 K": 7.6, "900 K": 14}, "doping_at_that_power_factor_per_cm3": {"300 K": 3e+19, "600 K": 8e+19, "900 K": 1e+20}, "seebeck_coefficient_at_that_power_factor_microvolt_per_K": {"300 K": -132, "600 K": -132, "900 K": -136}, "gap_of_these_bands_eV": 6.88}, "ground_state": {"method": "r²SCAN", "program": "dft", "energy_above_hull_meV_per_atom": 201, "magnetic_order": "none"}, "notes_on_the_results": {"notes": ["The bands have a gap of 6.88 eV, against a gap of 6.88 eV without spin–orbit coupling.", "Within 0.3 eV of their bottom, the conduction bands have minima at Γ (one valley).", "A null Seebeck coefficient at one doping is where the Fermi level would lie over 0.5 eV beyond the gap, which wasn't calculated.", "The remaining notes are on the crystal's structure and ground state.", "The crystal lies 201 meV per atom above another structure of this formula, a measured one (COD 1548551) in space group P2_1/c."]}, "run_times": {"this_property": ["r²SCAN+SOC single point with band energies, 3 runs (20 atoms, 72 k-points): from 13 s (bands at 92 k-points) to 28 s (bands at 146 k-points) on 16 vCPUs (AMD EPYC), summing to 59 s.", "BoltzTraP2, band interpolation and Boltzmann transport (20 atoms, 13 bands, 260 irreducible k-points): 6 s on 4 vCPUs (Intel Xeon).", "BoltzTraP2, band interpolation and search for valleys (20 atoms, 13 bands, 260 irreducible k-points): 3 s on 4 vCPUs (Intel Xeon).", "Together these used 16 vCPU-minutes."]}}